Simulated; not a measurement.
{"series": "Hf0.5Zr0.5O2 with n Mg on cation sites and n anion vacancies, in a cell of 32 formula units, as a (001) film at -2% strain", "what_changes": "the number n", "about": "These values are gathered from the members' own records, and the series may have further members that aren't given here. A pair of members is compared in the methods that have both. The methods disagree on it if two put it in opposite orders, each by more than any stated margin, and it's otherwise too close to tell if one is within that margin. Signs are counted likewise. A percentage is null where the mean size is within the margin. Agreement between methods doesn't show that they're right.", "quantities": [{"quantity": "the monoclinic (P2₁/c) phase's energy over that of the polar phase in the film's named orientation, in meV per formula unit", "methods_and_checks": ["DFT, from structures that the learned potential PET-MAD proposed. Each semilocal functional has its own relaxations, and any other method is a single point on those of r²SCAN+rVV10. A film is a bulk cell, strained from its own composition's stress-free polar phase. This phase takes its lowest orientation on that plane in r²SCAN+rVV10, while the polar one that it's set against isn't turned. The other methods mostly keep that orientation, which needn't be their lowest. The nearest checks against measurements follow, for r²SCAN+rVV10. The tetragonal phase's energy over the monoclinic's at 0 K, against the heats of that change in hot HfO2 and ZrO2: 28% too high on 2 values (mark 30%); the change is 98% off. This missed our marks. Whether the dopants with which one lab found a high remanent polarisation (Y, La, Sr, Ba, Nd, Sm and Er) favour polar over monoclinic HfO2, at 6.25%, more than those with a low one (Al, Ga, In, Mg, Co and Ni): 42 of 42 pairs go the right way. This met our marks. The order within either group wasn't tested. Which way HfO2's phases move with more Y, Sr, Ba, Mg or Ce, against experiment: 5 of 6 go the right way. This met our marks. The wrong one is Mg's."], "members": [{"member": "n = 0 (Hf16Zr16O64)", "r²SCAN+rVV10": -31.1, "r²SCAN": -46.6, "PBEsol": -46.8, "LDA": -34.3, "HSE06": -52.9}, {"member": "n = 1 (Zr16Hf15MgO63)", "r²SCAN+rVV10": -26.9, "r²SCAN": -41.9, "PBEsol": -41.8, "HSE06": -49.1}, {"member": "n = 2 (Hf15Zr15Mg2O62)", "r²SCAN": -44.1, "PBEsol": -42.9, "LDA": -29.3, "HSE06": -52.3}]}, {"quantity": "the tetragonal (P4₂/nmc) phase's energy over that of the polar phase in the film's named orientation, in meV per formula unit", "methods_and_checks": ["DFT, from structures that the learned potential PET-MAD proposed. Each semilocal functional has its own relaxations, and any other method is a single point on those of r²SCAN+rVV10. A film is a bulk cell, strained from its own composition's stress-free polar phase. This phase takes its lowest orientation on that plane in r²SCAN+rVV10, while the polar one that it's set against isn't turned. The other methods mostly keep that orientation, which needn't be their lowest. The nearest checks against measurements follow, for r²SCAN+rVV10. The tetragonal phase's energy over the monoclinic's at 0 K, against the heats of that change in hot HfO2 and ZrO2: 28% too high on 2 values (mark 30%); the change is 98% off. This missed our marks. Whether the dopants with which one lab found a high remanent polarisation (Y, La, Sr, Ba, Nd, Sm and Er) favour polar over monoclinic HfO2, at 6.25%, more than those with a low one (Al, Ga, In, Mg, Co and Ni): 42 of 42 pairs go the right way. This met our marks. The order within either group wasn't tested. Which way HfO2's phases move with more Y, Sr, Ba, Mg or Ce, against experiment: 5 of 6 go the right way. This met our marks. The wrong one is Mg's."], "members": [{"member": "n = 0 (Hf16Zr16O64)", "r²SCAN+rVV10": 46.1, "r²SCAN": 49.9, "PBEsol": 42.4, "LDA": 29.5, "HSE06": 43.1}, {"member": "n = 1 (Zr16Hf15MgO63)", "note": "Its own record lists a doubt. Of the Hf and Zr that could have eight bonds in the tetragonal cell, fewer keep them in r²SCAN (55%) than in r²SCAN+rVV10 (100%). So that cell has distorted there, and part of the difference between the functionals is one of structure.", "r²SCAN+rVV10": 29.7, "PBEsol": 27.1, "LDA": 12.7, "HSE06": 27.8}, {"member": "n = 2 (Hf15Zr15Mg2O62)", "r²SCAN": -3.8, "PBEsol": -9.8, "LDA": -22.7, "HSE06": -9.7}]}, {"quantity": "the best-oriented polar phase's energy over that of the polar phase in the film's named orientation, in meV per formula unit", "methods_and_checks": ["DFT, from structures that the learned potential PET-MAD proposed. Each semilocal functional has its own relaxations, and any other method is a single point on those of r²SCAN+rVV10. A film is a bulk cell, strained from its own composition's stress-free polar phase. This phase takes its lowest orientation on that plane in r²SCAN+rVV10, while the polar one that it's set against isn't turned. The other methods mostly keep that orientation, which needn't be their lowest. The nearest checks against measurements follow, for r²SCAN+rVV10. The tetragonal phase's energy over the monoclinic's at 0 K, against the heats of that change in hot HfO2 and ZrO2: 28% too high on 2 values (mark 30%); the change is 98% off. This missed our marks. Whether the dopants with which one lab found a high remanent polarisation (Y, La, Sr, Ba, Nd, Sm and Er) favour polar over monoclinic HfO2, at 6.25%, more than those with a low one (Al, Ga, In, Mg, Co and Ni): 42 of 42 pairs go the right way. This met our marks. The order within either group wasn't tested. Which way HfO2's phases move with more Y, Sr, Ba, Mg or Ce, against experiment: 5 of 6 go the right way. This met our marks. The wrong one is Mg's."], "members": [{"member": "n = 0 (Hf16Zr16O64)", "r²SCAN+rVV10": -23.7, "r²SCAN": -22.2, "PBEsol": -22.6, "LDA": -24.2, "HSE06": -27.1}, {"member": "n = 1 (Zr16Hf15MgO63)", "r²SCAN+rVV10": -25.1, "r²SCAN": -23.7, "PBEsol": -23.9, "LDA": -25.5, "HSE06": -28.2}, {"member": "n = 2 (Hf15Zr15Mg2O62)", "r²SCAN+rVV10": -25.5, "r²SCAN": -25.1, "PBEsol": -24.5, "LDA": -24.9, "HSE06": -29.0}], "agreement": {"margin": 2.0, "all methods": {"on_each_member's_sign": {"agree": 3, "disagree": 0}, "on_each_pair's_order": {"agree": 0, "disagree": 0, "too_close_to_tell": 3}}, "r²SCAN against r²SCAN+rVV10": {"on_each_member's_sign": {"agree": 3, "disagree": 0}, "on_each_pair's_order": {"agree": 0, "disagree": 0, "too_close_to_tell": 3}, "mean_difference": 1.1, "mean_absolute_difference_as_percent_of_the_mean_size": 4.4, "mean_absolute_difference_in_changes_between_members_as_percent_of_their_mean_size": null}, "PBEsol against r²SCAN+rVV10": {"on_each_member's_sign": {"agree": 3, "disagree": 0}, "on_each_pair's_order": {"agree": 0, "disagree": 0, "too_close_to_tell": 3}, "mean_difference": 1.1, "mean_absolute_difference_as_percent_of_the_mean_size": 4.4, "mean_absolute_difference_in_changes_between_members_as_percent_of_their_mean_size": null}, "LDA against r²SCAN+rVV10": {"on_each_member's_sign": {"agree": 3, "disagree": 0}, "on_each_pair's_order": {"agree": 0, "disagree": 0, "too_close_to_tell": 3}, "mean_difference": -0.1, "mean_absolute_difference_as_percent_of_the_mean_size": 2.0, "mean_absolute_difference_in_changes_between_members_as_percent_of_their_mean_size": null}, "HSE06 against r²SCAN+rVV10": {"on_each_member's_sign": {"agree": 3, "disagree": 0}, "on_each_pair's_order": {"agree": 0, "disagree": 0, "too_close_to_tell": 3}, "mean_difference": -3.33, "mean_absolute_difference_as_percent_of_the_mean_size": 13.5, "mean_absolute_difference_in_changes_between_members_as_percent_of_their_mean_size": null}}}, {"quantity": "the polar phase's gap, in eV", "methods_and_checks": ["DFT, from structures that the learned potential PET-MAD proposed. Each semilocal functional has its own relaxations, and any other method is a single point on those of r²SCAN+rVV10. A film is a bulk cell, strained from its own composition's stress-free polar phase. The gap counts a defect's level. The nearest checks against measurements follow. The HSE06 gap, against a film of Hf0.5Zr0.5O2: 6% too high on 1 value (mark 10%). This met our marks."], "members": [{"member": "n = 0 (Hf16Zr16O64)", "r²SCAN+rVV10": 4.58, "r²SCAN": 4.58, "PBEsol": 4.02, "LDA": 4.03, "HSE06": 5.72}, {"member": "n = 1 (Zr16Hf15MgO63)", "r²SCAN+rVV10": 4.16, "r²SCAN": 4.22, "PBEsol": 3.71, "LDA": 3.69, "HSE06": 5.31}, {"member": "n = 2 (Hf15Zr15Mg2O62)", "r²SCAN+rVV10": 4.32, "r²SCAN": 4.34, "PBEsol": 3.82, "LDA": 3.85, "HSE06": 5.45}], "agreement": {"margin": 0.03, "all methods": {"on_each_member's_sign": {"agree": 3, "disagree": 0}, "on_each_pair's_order": {"agree": 3, "disagree": 0}}, "r²SCAN against r²SCAN+rVV10": {"on_each_member's_sign": {"agree": 3, "disagree": 0}, "on_each_pair's_order": {"agree": 3, "disagree": 0}, "mean_difference": 0.0267, "mean_absolute_difference_as_percent_of_the_mean_size": 0.6, "mean_absolute_difference_in_changes_between_members_as_percent_of_their_mean_size": 14.3}, "PBEsol against r²SCAN+rVV10": {"on_each_member's_sign": {"agree": 3, "disagree": 0}, "on_each_pair's_order": {"agree": 3, "disagree": 0}, "mean_difference": -0.503, "mean_absolute_difference_as_percent_of_the_mean_size": 11.6, "mean_absolute_difference_in_changes_between_members_as_percent_of_their_mean_size": 26.2}, "LDA against r²SCAN+rVV10": {"on_each_member's_sign": {"agree": 3, "disagree": 0}, "on_each_pair's_order": {"agree": 3, "disagree": 0}, "mean_difference": -0.497, "mean_absolute_difference_as_percent_of_the_mean_size": 11.4, "mean_absolute_difference_in_changes_between_members_as_percent_of_their_mean_size": 19.0}, "HSE06 against r²SCAN+rVV10": {"on_each_member's_sign": {"agree": 3, "disagree": 0}, "on_each_pair's_order": {"agree": 3, "disagree": 0}, "mean_difference": 1.14, "mean_absolute_difference_as_percent_of_the_mean_size": 26.2, "mean_absolute_difference_in_changes_between_members_as_percent_of_their_mean_size": 4.8}}}, {"quantity": "the barrier to uniform reversal by the tetragonal structure, in meV per formula unit", "methods_and_checks": ["DFT, from structures that the learned potential PET-MAD proposed. Each semilocal functional has its own relaxations, and any other method is a single point on those of r²SCAN+rVV10. A film is a bulk cell, strained from its own composition's stress-free polar phase. A barrier is its top over the starting state, so it leaves out the larger climb from any lower structure on the way. Barriers have no measured values. The nearest checks against measurements follow, for r²SCAN+rVV10. The steepest slope of a uniform reversal's energy against its polarisation, on the route where it's least, against the coercive fields along c of (111) HfO2 films with Ce, Y or Zr: 7.7 times as large on 5 values (mark 50%). This missed our marks. Films switch by nuclei and moving walls."], "members": [{"member": "n = 0 (Hf16Zr16O64)", "r²SCAN+rVV10": 66.3, "r²SCAN": 65.6, "PBEsol": 61.2, "LDA": 57.0, "HSE06": 60.9}, {"member": "n = 1 (Zr16Hf15MgO63)", "r²SCAN+rVV10": 51.4, "r²SCAN": 52.6, "PBEsol": 47.3, "LDA": 42.1, "HSE06": 47.5}, {"member": "n = 2 (Hf15Zr15Mg2O62)", "r²SCAN+rVV10": 31.4, "r²SCAN": 31.9, "PBEsol": 27.8, "LDA": 23.2, "HSE06": 27.7}], "agreement": {"margin": 2.0, "all methods": {"on_each_member's_sign": {"agree": 3, "disagree": 0}, "on_each_pair's_order": {"agree": 3, "disagree": 0}}, "r²SCAN against r²SCAN+rVV10": {"on_each_member's_sign": {"agree": 3, "disagree": 0}, "on_each_pair's_order": {"agree": 3, "disagree": 0}, "mean_difference": 0.333, "mean_absolute_difference_as_percent_of_the_mean_size": 1.6, "mean_absolute_difference_in_changes_between_members_as_percent_of_their_mean_size": 5.4}, "PBEsol against r²SCAN+rVV10": {"on_each_member's_sign": {"agree": 3, "disagree": 0}, "on_each_pair's_order": {"agree": 3, "disagree": 0}, "mean_difference": -4.27, "mean_absolute_difference_in_changes_between_members_as_percent_of_their_mean_size": 4.3}, "LDA against r²SCAN+rVV10": {"on_each_member's_sign": {"agree": 3, "disagree": 0}, "on_each_pair's_order": {"agree": 3, "disagree": 0}, "mean_difference": -8.93, "mean_absolute_difference_as_percent_of_the_mean_size": 18.0, "mean_absolute_difference_in_changes_between_members_as_percent_of_their_mean_size": 3.2}, "HSE06 against r²SCAN+rVV10": {"on_each_member's_sign": {"agree": 3, "disagree": 0}, "on_each_pair's_order": {"agree": 3, "disagree": 0}, "mean_difference": -4.33, "mean_absolute_difference_as_percent_of_the_mean_size": 8.7, "mean_absolute_difference_in_changes_between_members_as_percent_of_their_mean_size": 4.9}}}, {"quantity": "the barrier to uniform reversal across the cation planes, in meV per formula unit", "methods_and_checks": ["DFT, from structures that the learned potential PET-MAD proposed. Each semilocal functional has its own relaxations, and any other method is a single point on those of r²SCAN+rVV10. A film is a bulk cell, strained from its own composition's stress-free polar phase. A barrier is its top over the starting state, so it leaves out the larger climb from any lower structure on the way. Barriers have no measured values. The nearest checks against measurements follow, for r²SCAN+rVV10. The steepest slope of a uniform reversal's energy against its polarisation, on the route where it's least, against the coercive fields along c of (111) HfO2 films with Ce, Y or Zr: 7.7 times as large on 5 values (mark 50%). This missed our marks. Films switch by nuclei and moving walls."], "members": [{"member": "n = 0 (Hf16Zr16O64)", "note": "Its own record lists a doubt. In LDA the band across the cation planes settled on another way than in r²SCAN+rVV10, so its top (129.6 meV per formula unit) isn't counted as this route's barrier.", "r²SCAN+rVV10": 143.3, "r²SCAN": 152.4, "PBEsol": 148.5, "HSE06": 170.1}, {"member": "n = 1 (Zr16Hf15MgO63)", "r²SCAN+rVV10": 128.9, "r²SCAN": 138.6, "PBEsol": 127.7, "LDA": 127.1, "HSE06": 149.4}, {"member": "n = 2 (Hf15Zr15Mg2O62)", "r²SCAN+rVV10": 143.9, "r²SCAN": 149.3, "PBEsol": 138.8, "LDA": 140.4, "HSE06": 158.7}], "agreement": {"margin": 2.0, "all methods": {"on_each_member's_sign": {"agree": 3, "disagree": 0}, "on_each_pair's_order": {"agree": 2, "disagree": 0, "too_close_to_tell": 1}}, "r²SCAN against r²SCAN+rVV10": {"on_each_member's_sign": {"agree": 3, "disagree": 0}, "on_each_pair's_order": {"agree": 2, "disagree": 0, "too_close_to_tell": 1}, "mean_difference": 8.07, "mean_absolute_difference_as_percent_of_the_mean_size": 5.8, "mean_absolute_difference_in_changes_between_members_as_percent_of_their_mean_size": 28.7}, "PBEsol against r²SCAN+rVV10": {"on_each_member's_sign": {"agree": 3, "disagree": 0}, "on_each_pair's_order": {"agree": 2, "disagree": 0, "too_close_to_tell": 1}, "mean_difference": -0.367, "mean_absolute_difference_as_percent_of_the_mean_size": 2.8, "mean_absolute_difference_in_changes_between_members_as_percent_of_their_mean_size": 68.7}, "HSE06 against r²SCAN+rVV10": {"on_each_member's_sign": {"agree": 3, "disagree": 0}, "on_each_pair's_order": {"agree": 2, "disagree": 0, "too_close_to_tell": 1}, "mean_difference": 20.7, "mean_absolute_difference_as_percent_of_the_mean_size": 14.9, "mean_absolute_difference_in_changes_between_members_as_percent_of_their_mean_size": 80.0}, "LDA against r²SCAN+rVV10": {"on_each_member's_sign": {"agree": 2, "disagree": 0}, "on_each_pair's_order": {"agree": 1, "disagree": 0}, "mean_difference": -2.65, "mean_absolute_difference_as_percent_of_the_mean_size": 1.9, "mean_absolute_difference_in_changes_between_members_as_percent_of_their_mean_size": 11.3}}}, {"quantity": "the barrier on the lowest free path found, in meV per formula unit", "methods_and_checks": ["DFT, from structures that the learned potential PET-MAD proposed. Each semilocal functional has its own relaxations, and any other method is a single point on those of r²SCAN+rVV10. A film is a bulk cell, strained from its own composition's stress-free polar phase. A barrier is its top over the starting state, so it leaves out the larger climb from any lower structure on the way. On a free path the rows of atoms needn't reverse in step, so its barrier depends on the cell's size. The main method is r²SCAN+rVV10. The other methods have only the saddle that is highest in the main one. Barriers have no measured values. The nearest checks against measurements follow, for r²SCAN+rVV10. The steepest slope of a uniform reversal's energy against its polarisation, on the route where it's least, against the coercive fields along c of (111) HfO2 films with Ce, Y or Zr: 7.7 times as large on 5 values (mark 50%). This missed our marks. Films switch by nuclei and moving walls."], "members": [{"member": "n = 0 (Hf16Zr16O64)", "note": "Its own record lists a doubt. In PET-MAD the free path passes through a structure 44 meV per formula unit below both polar states. The barrier that is given counts from the start, and the climb out of that structure is larger.", "r²SCAN+rVV10": 30.4, "r²SCAN": 30.1, "PBEsol": 28.1, "LDA": 31.6, "HSE06": 33.0}, {"member": "n = 1 (Zr16Hf15MgO63)", "note": "Its own record lists a doubt. In PET-MAD the free path passes through a structure 40 meV per formula unit below both polar states. The barrier that is given counts from the start, and the climb out of that structure is larger.", "r²SCAN+rVV10": 29.3, "r²SCAN": 29.9, "PBEsol": 28.3, "LDA": 30.4}, {"member": "n = 2 (Hf15Zr15Mg2O62)", "note": "Not every route had a reversed state to search towards.", "r²SCAN+rVV10": 27.9, "r²SCAN": 28.8, "PBEsol": 24.4, "LDA": 21.0, "HSE06": 24.5}]}, {"quantity": "the polarisation that reverses by the tetragonal structure, in μC/cm²", "methods_and_checks": ["DFT, from structures that the learned potential PET-MAD proposed. Each semilocal functional has its own relaxations, and any other method is a single point on those of r²SCAN+rVV10. A film is a bulk cell, strained from its own composition's stress-free polar phase. The nearest checks against measurements follow, for r²SCAN+rVV10. The polarisation by the tetragonal route, against spontaneous ones inferred from Y-doped HfO2 films: 12% off on 3 values (mark 20%). This met our marks. That polarisation, against √3 times the remanent one of (111) HfO2 films with Ce, Y or Zr: 2.1 times as large on 5 values (mark 20%); the changes are 46% off; 2 of 2 go the right way. This missed our marks. A remanent value counts only the part of a film that is polar and switches."], "members": [{"member": "n = 0 (Hf16Zr16O64)", "r²SCAN+rVV10": 60.5, "r²SCAN": 58.9, "PBEsol": 60.7, "LDA": 62.1}, {"member": "n = 1 (Zr16Hf15MgO63)", "r²SCAN+rVV10": 55.5, "r²SCAN": 54.3, "PBEsol": 55.9, "LDA": 56.8}, {"member": "n = 2 (Hf15Zr15Mg2O62)", "r²SCAN+rVV10": 49.3, "r²SCAN": 48.9, "PBEsol": 50.0, "LDA": 48.8}], "agreement": {"margin": 0.3, "all methods": {"on_each_member's_sign": {"agree": 3, "disagree": 0}, "on_each_pair's_order": {"agree": 3, "disagree": 0}}, "r²SCAN against r²SCAN+rVV10": {"on_each_member's_sign": {"agree": 3, "disagree": 0}, "on_each_pair's_order": {"agree": 3, "disagree": 0}, "mean_difference": -1.07, "mean_absolute_difference_as_percent_of_the_mean_size": 1.9, "mean_absolute_difference_in_changes_between_members_as_percent_of_their_mean_size": 10.7}, "PBEsol against r²SCAN+rVV10": {"on_each_member's_sign": {"agree": 3, "disagree": 0}, "on_each_pair's_order": {"agree": 3, "disagree": 0}, "mean_difference": 0.433, "mean_absolute_difference_as_percent_of_the_mean_size": 0.8, "mean_absolute_difference_in_changes_between_members_as_percent_of_their_mean_size": 4.5}, "LDA against r²SCAN+rVV10": {"on_each_member's_sign": {"agree": 3, "disagree": 0}, "on_each_pair's_order": {"agree": 3, "disagree": 0}, "mean_difference": 0.8, "mean_absolute_difference_as_percent_of_the_mean_size": 2.1, "mean_absolute_difference_in_changes_between_members_as_percent_of_their_mean_size": 18.8}}}, {"quantity": "the polarisation that reverses across the cation planes, in μC/cm²", "methods_and_checks": ["DFT, from structures that the learned potential PET-MAD proposed. Each semilocal functional has its own relaxations, and any other method is a single point on those of r²SCAN+rVV10. A film is a bulk cell, strained from its own composition's stress-free polar phase. The nearest checks against measurements follow, for r²SCAN+rVV10. The polarisation by the tetragonal route, against spontaneous ones inferred from Y-doped HfO2 films: 12% off on 3 values (mark 20%). This met our marks. That polarisation, against √3 times the remanent one of (111) HfO2 films with Ce, Y or Zr: 2.1 times as large on 5 values (mark 20%); the changes are 46% off; 2 of 2 go the right way. This missed our marks. A remanent value counts only the part of a film that is polar and switches."], "members": [{"member": "n = 0 (Hf16Zr16O64)", "r²SCAN+rVV10": 65.6, "r²SCAN": 66.6, "PBEsol": 65.7, "LDA": 66.3}, {"member": "n = 1 (Zr16Hf15MgO63)", "r²SCAN+rVV10": 65.1, "r²SCAN": 65.8, "PBEsol": 65.1, "LDA": 66.1}, {"member": "n = 2 (Hf15Zr15Mg2O62)", "r²SCAN+rVV10": 69.9, "r²SCAN": 70.0, "PBEsol": 69.6, "LDA": 71.4}], "agreement": {"margin": 0.3, "all methods": {"on_each_member's_sign": {"agree": 3, "disagree": 0}, "on_each_pair's_order": {"agree": 2, "disagree": 0, "too_close_to_tell": 1}}, "r²SCAN against r²SCAN+rVV10": {"on_each_member's_sign": {"agree": 3, "disagree": 0}, "on_each_pair's_order": {"agree": 3, "disagree": 0}, "mean_difference": 0.6, "mean_absolute_difference_as_percent_of_the_mean_size": 0.9, "mean_absolute_difference_in_changes_between_members_as_percent_of_their_mean_size": 18.8}, "PBEsol against r²SCAN+rVV10": {"on_each_member's_sign": {"agree": 3, "disagree": 0}, "on_each_pair's_order": {"agree": 3, "disagree": 0}, "mean_difference": -0.0667, "mean_absolute_difference_as_percent_of_the_mean_size": 0.2, "mean_absolute_difference_in_changes_between_members_as_percent_of_their_mean_size": 8.3}, "LDA against r²SCAN+rVV10": {"on_each_member's_sign": {"agree": 3, "disagree": 0}, "on_each_pair's_order": {"agree": 2, "disagree": 0, "too_close_to_tell": 1}, "mean_difference": 1.07, "mean_absolute_difference_as_percent_of_the_mean_size": 1.6, "mean_absolute_difference_in_changes_between_members_as_percent_of_their_mean_size": 16.7}}}]}